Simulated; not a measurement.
{"formula": "Pt2HfSn", "space_group": "Cmcm", "property": "optical response and colour of a metal", "method": {"name": "r²SCAN", "program": "dft", "known_error": "In our tests on 21 metals, its reflectance near 633 nm missed the measured one by 4 percentage points in the median, but by 19 to 28 in copper, TiN and AuAl₂, and in an earlier test by 38 in VN."}, "notes": ["The spectrum is that of independent particles, without local fields or spin–orbit coupling. The free electrons' damping isn't calculated, but taken as 0.1 eV. The transitions between bands are smeared by 0.1 eV, and their lifetimes, which would smooth peaks and dips, are left out.", "A reflectance is a flat surface's at normal incidence, and the colour is that of its mirror reflection in daylight. They and ε are means over polarisations. The film is free-standing and has that mean ε, and the sunlight is AM1.5G. The sphere is far smaller than the wavelength, and a value for a range is a mean over photon energy.", "The lowest plasmon is taken as the first energy at which ε₁ rises through zero with an ε₂ under 2, or under 5 if that zero is sharp. The strongest peak of energy loss can lie far higher. Over 8 eV ε₁ often grazes zero, so the plasmon can be many eV wide, and another zero could have counted. Its energy hasn't been tested against measurement."], "structure": {"cell": {"a": 3.37, "b": 12.854, "c": 6.958}, "sites": [["Pt", "8f", 0, 0.1082, 0.0416], ["Hf", "4c", 0, 0.4743, 0.25], ["Sn", "4c", 0, 0.7432, 0.25]], "relaxed_in": "r²SCAN", "starting_structure": "a calculated one from the Alexandria database"}, "values": {"unscreened_plasma_energy_of_free_electrons_eV": 4.33, "least_unscreened_plasma_energy_over_polarisations_eV": 3.64, "polarisation_of_plasmon_and_onset": "along a", "lowest_plasmon_eV": 12.98, "interband_onset_eV": null, "reflectance_percent": {"450 nm": 48, "550 nm": 51, "633 nm": 51, "650 nm": 51}, "permittivity_at_633_nm": {"ε1": 2.7, "ε2": 22}, "interband_ε2": {"0.5 eV": 41, "0.75 eV": 21, "1 eV": 23, "1.25 eV": 27, "1.5 eV": 24, "2 eV": 21, "3 eV": 15, "5 eV": 11}, "colour_CIELAB": {"L*": 77, "a*": -1, "b*": 2, "C*": 3}, "sunlight_absorbed_by_an_opaque_piece_percent": 45, "daylight_through_a_10_nm_film_percent": 23, "width_of_hyperbolic_range_eV": 0.0, "absorption_of_a_small_sphere_in_water_um2_per_um3": {"400 to 700 nm": 13, "700 to 1350 nm": 5.3}, "mean_interband_ε2_from_800_to_2500_nm": 26}, "ground_state": {"method": "r²SCAN", "program": "dft", "energy_above_hull_meV_per_atom": 119, "magnetic_order": "none"}, "notes_on_the_results": {"notes": ["The free electrons' plasma energy is 4.33 eV (5.4 along a, 3.6 along b and 3.8 along c). The plasmon is given for light polarised along a, where the crystal conducts best. That polarisation's ε₁ first rises through zero at 1.82 eV, but with an ε₂ of 12 that is too damped to count as a plasmon. The lowest zero that is sharp, or has little loss, is the plasmon at 12.98 eV.", "Up to 8 eV, the mean ε₂ of the transitions between bands has a local peak of 27 at 1.2 eV. For light polarised along a, the ε₂ of the transitions between bands is already over 1 at 0.3 eV, the lowest energy that is looked at, so no onset is given. A clear window, in which it stays under 1 just above the plasmon, is looked for only where the plasmon lies under 5 eV.", "At 633 nm, by axis, ε is 2.5 + 12i along a, −5.3 + 37i along b and 11 + 18i along c. Depending on the polarisation, it reflects 41% along a, 65% along b and 47% along c, a contrast of 24 points.", "The absorption of a small sphere of it in water has no strong, clear peak between 0.5 and 5 eV, but rises to 43 μm² per μm³ by 5 eV. The sphere's plasmon needs ε₁ near −3.5 and a small ε₂.", "From 1.85 eV to 5.34 eV, ε₁ is negative for one polarisation and positive for another, and that is the widest of several such stretches. But to count as hyperbolic it has to be larger in size than ε₂ in both, and no such range is 0.05 eV wide. Within that stretch it comes nearest at 4.21 eV, where ε is 1.1 + 11i along a, −3.3 + 11i along b and 5.1 + 18i along c."]}, "run_times": {"this_property": ["r²SCAN single point with independent-particle optics (8 atoms, 400 k-points, 153 bands, k·p interpolation between the k-points): 4.0 min on 4 vCPUs (Intel Xeon)."]}}